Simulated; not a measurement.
{"formula": "Li2MnZrS4", "space_group": "P2/m", "property": "Bader charges", "method": {"name": "r²SCAN, with Bader's analysis of the density", "program": "our DFT code", "known_error": "In our tests on over 100 crystals, our DFT code's and VASP's mean charges of an element differed by 0.01 e in the median, and by about 0.3 e at most, in perchlorates, where our DFT code's match a calculation with all the electrons."}, "notes": ["A Bader charge is not an oxidation state: in a salt it's usually smaller, and in an alloy it also counts how the atoms share the space.", "Our own script averages the atoms' charges, and gives any maximum of the density on a bond between two like atoms of a non-metal or metalloid to those atoms.", "The remaining notes are on the crystal's structure and ground state.", "r²SCAN can choose the wrong magnetic order, or give one to a crystal that really has none."], "caution": "The crystal's structure or ground state is in some doubt; see the notes after the results.", "structure": {"cell": {"a": 6.373, "b": 3.693, "c": 6.428, "beta": 109.22}, "sites": [["Li", "1a", 0, 0, 0], ["Li", "1e", 0.5, 0.5, 0], ["Mn", "1f", 0, 0.5, 0.5], ["Zr", "1g", 0.5, 0, 0.5], ["S", "2m", 0.2469, 0, 0.7356], ["S", "2n", 0.2586, 0.5, 0.2551]], "relaxed_in": "r²SCAN", "starting_structure": "a calculated one from the Alexandria database"}, "values": {"mean_charges_e": {"Li": 0.91, "Mn": 1.29, "Zr": 2.21, "S": -1.33}, "mean_basin_volumes_Å3": {"Li": 3.7, "Mn": 11.3, "Zr": 12.3, "S": 28.0}}, "ground_state": {"method": "r²SCAN", "program": "our DFT code", "energy_above_hull_meV_per_atom": 30, "magnetic_order": "antiferromagnetic"}, "notes_on_the_results": {"notes": ["The remaining notes are on the crystal's structure and ground state.", "Calculated moments can open a gap as narrow as this crystal's in one that is really a metal, as r²SCAN's do in TaSe₂, though a real gap may also be wider."]}, "run_times": {"this_property": ["Our DFT code, r²SCAN single point with Bader charges (16 atoms, 300 k-points, spin-polarised): 16 s on 16 vCPUs (AMD EPYC)."]}}